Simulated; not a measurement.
{"step": "Ni(iPr-amd)2* → Ni(iPr-amd)* + iPr-amd*", "abbreviations": {"iPr-amd": "N,N'-diisopropylacetamidinate, C8H17N2"}, "face": "δ-Ni₂Si(100)", "about": "Part of a network of reactions for the thermal atomic layer deposition of Ni2Si on itself. The slab was cut from the crystal at rev-vdW-DF2's lattice (a = 5.016, b = 3.715, c = 7.040 Å), and is 6.9 Å thick, with its lowest 44% of atoms held and Ni outermost. In rev-vdW-DF2 it had the lowest surface energy, by only 1 to 3%, of 57 endings of 9 low-index faces that aren't polar, each in its smallest cell, at chemical potentials midway between those of the film's equilibria with its two neighbouring solids. In rev-vdW-DF2's tests of this slab with Cl, CO and an adatom, a finer k-mesh than the energies' moved an energy of adsorption by up to 0.007 eV (0.5%), a wider cell (where the site was the same) by 0.009 eV (0.7%), and more held layers by 0.07 eV (5.0%), where the percentages are of those energies' mean size. The film is taken to be this form of the crystal, though it may grow in another, or be amorphous.", "method": "Plane-wave PAW DFT in our DFT code. rev-vdW-DF2 made the structures and vibrations, from starts that learned potentials proposed, and r²SCAN+rVV10, optB88-vdW and RPBE are single points on those structures. optB88-vdW is close kin to rev-vdW-DF2, so their agreement shows little, and RPBE has no dispersion, so it binds large fragments too weakly. A star marks what is adsorbed. Each fragment is alone in its cell on a clean face, where a film that grows is crowded and rough. Energies are electronic, with no zero-point energy unless they say so. The slab is Ni72Si36, with its lowest 48 atoms held, in a cell of 1.57 nm² by 25 Å, with a dipole correction. Its k-mesh is 2×2 shifted for structures and 2×2 shifted for energies, which are extrapolated from a Gaussian smearing of 0.2 eV. Each energy had a search for lower electronic states. rev-vdW-DF2's also tested for a magnet, and the other methods have spin only where it found one. Wavenumbers are with the slab held still, so by the reduced mass the stretch of a bond to one of its atoms is too low, by up to about half where that atom is much the lighter. Reactants and products are each at their lowest found, and apart, from runs that aren't among those timed here. For a metal complex that any cycle doses, a whole silane, H2, O2, O3 and N2O, that is only among the forms in which it lands from the gas. Free molecules and solids were relaxed in rev-vdW-DF2 too, in cells and meshes of their own, and each method has one cutoff for them and the slab. Atoms count as bonded within 1.22 times the sum of their covalent radii plus 0.1 Å, and hollows of different stacking aren't told apart.", "search": "The learned potential PET-MAD began 64 scans, and refined the lowest. Another learned potential climbed from 32 copies of the lowest tops. DFT tried 2 of the lowest paths, and a lower one may exist. Moves between sites and conformers are taken to be faster than the step. One calculator jumped between all these structures, which is the likely cause of any warning on its trajectory's energy.", "known_errors": ["Against 15 barriers of small molecules on Ru, Rh, Ir and NiAl, derived from measurements (three are those of functionals that match molecular beams, one of them RPBE), the mean absolute error was 0.41 eV (46% of the mean size) in rev-vdW-DF2, 0.50 (55%) in r²SCAN+rVV10, 0.35 (39%) in optB88-vdW and 0.16 (18%) in RPBE. On average rev-vdW-DF2 put the 7 from the gas 0.56 eV (77%) too low, the 5 splittings on the surface 0.29 eV (31%) too low and the 3 recombinations 0.28 eV (22%) too high. In rev-vdW-DF2, 29 differences between them of over 0.2 eV (0.87 on average) were 58% off, and 86% had the right sign. So rev-vdW-DF2 missed our pass mark (0.2 eV and 25%, with differences under 50% off and 85% right in sign). RPBE met it. Trends between faces are barely tested. No measured case had a halogen, a precursor or a large ligand, or was on Mo or a silicide.", "In all 26 whole reactions that were checked against tabulated enthalpies (of metal halides, carbonyls and RuO₄), all four methods put the way from the gaseous precursor to the film too far uphill, by a mean 1.6 to 1.9 eV a molecule (47% to 57% of the mean size). Their spread doesn't show this error, and how it's shared among the steps is unknown.", "A random 162 steps were searched again on PET-MAD alone, about three times as hard and from another seed. In rev-vdW-DF2 its top was over 0.1 eV lower (about 14% of a typical barrier) in 24, and that much higher in 11. Only 10 of the lower ones were converged saddles that lead to the products, and those were at most 0.5 eV lower.", "As a test of the program alone, VASP made r²SCAN+rVV10 single points on the same structures for 1099 steps of smaller fragments without spin. Its barriers differed from our DFT code's by a mean 0.004 eV (0.6% of their mean size), and by at most 0.03."], "outcome": "The top is a saddle that was converged on DFT's forces, with a negative curvature along its mode. DFT relaxations from its two sides gave the structures before and after it. Those could stop at 0.05 eV/Å, so either may be a shelf and no true minimum. It's the highest point of a path of several stages, not all of which DFT followed.", "top_above_the_reactants_eV": {"r²SCAN+rVV10": 0.83, "RPBE": 0.37}, "top_above_the_free_molecule_eV": {"rev-vdW-DF2": -2.61, "r²SCAN+rVV10": -2.8, "optB88-vdW": -2.82, "RPBE": 0.52, "range": "3.34 eV, 153% of their mean size (0.21 eV without RPBE)", "signs": "differ, but only by RPBE's"}, "reaction_energy_eV": {"rev-vdW-DF2": -1.84, "r²SCAN+rVV10": -1.83, "optB88-vdW": -1.7, "RPBE": -1.78, "range": "0.14 eV, 8% of their mean size (0.14 eV without RPBE)", "signs": "agree"}, "rates": {"about": "By transition-state theory, at kT/h over the highest in free energy of the top and the two sides, with no tunnelling, diffusion or count of equivalent paths. Where two fragments meet, a constant is per site, and is to be multiplied by both coverages. The adsorbate's atoms vibrate harmonically on a rigid slab, with imaginary modes and those under 50 cm⁻¹ raised to that, which understates the entropy of what is loosely bound.", "°C": [200, 300, 400], "forward": {"rev-vdW-DF2_zero_point_change_to_the_top_eV": -0.04, "rev-vdW-DF2_prefactor_over_the_top_at_300_°C_per_s": "2.8e+13", "log10_rate_constant_per_s": {"rev-vdW-DF2": [7.5, 8.6, 9.4], "r²SCAN+rVV10": [5.0, 6.5, 7.6], "optB88-vdW": [7.5, 8.6, 9.3], "RPBE": [9.9, 10.5, 11.0], "range": [4.9, 4.0, 3.4], "range_without_RPBE": [2.5, 2.1, 1.8]}}, "backward": {"rev-vdW-DF2_zero_point_change_to_the_top_eV": -0.01, "rev-vdW-DF2_prefactor_over_the_top_at_300_°C_per_s": "2.7e+13", "log10_rate_constant_per_s": {"rev-vdW-DF2": [-12.4, -7.8, -4.6], "r²SCAN+rVV10": [-14.9, -9.9, -6.4], "optB88-vdW": [-10.9, -6.6, -3.6], "RPBE": [-9.5, -5.5, -2.6], "range": [5.4, 4.4, 3.8], "range_without_RPBE": [4.0, 3.3, 2.8]}}, "from_the_gas": {"about": "Of an ideal gas that is trapped at every collision, and then either leaves or takes this step, on 15 sites a nm².", "collisions_per_site_and_s_at_10_Pa": [4400.0, 4000.0, 3700.0], "log10_chance_per_collision": {"rev-vdW-DF2": [0.0, 0.0, 0.0], "r²SCAN+rVV10": [0.0, 0.0, 0.0], "optB88-vdW": [0.0, 0.0, 0.0], "RPBE": [-14.1, -13.1, -12.3], "range": [14.1, 13.1, 12.3], "range_without_RPBE": [0.0, 0.0, 0.0]}}}, "in_rev-vdW-DF2": {"apart": {"Ni(iPr-amd)2*": "N to 1 Ni (×2)", "Ni(iPr-amd)*": "Ni to 4 Ni and 3 Si; N to 1 Ni and 1 Si", "iPr-amd*": "N to 1 Ni; N to 1 Ni and 1 Si"}, "along_the_path": {"before": {"eV_against_the_top_on_the_structures_mesh": -0.44, "parting_Ni1–N18_Å": 1.96, "bonded": "Ni to 2 Ni and 1 Si; N to 1 Ni (×3)"}, "top": {"eV_against_the_top_on_the_structures_mesh": 0.0, "parting_Ni1–N18_Å": 3.41, "bonded": "Ni to 3 Ni and 1 Si; N to 1 Ni (×3)"}, "after": {"eV_against_the_top_on_the_structures_mesh": -1.18, "parting_Ni1–N18_Å": 4.97, "bonded": "Ni to 4 Ni and 2 Si; N to 1 Ni (×2); N to 2 Ni"}}, "at_the_top": {"bonds_to_the_slab_Å": {"Ni1–Si(s)": [2.32], "Ni1–Ni(s)": [2.38, 2.4, 2.61], "N7–Ni(s)": [1.97], "N18–Ni(s)": [1.96], "N45–Ni(s)": [1.93]}, "own_bonds_Å": {"C2–C6": 1.52, "C6–N7": 1.32, "N7–C8": 1.49, "C8–C10": 1.54, "C8–C14": 1.54, "C6–N18": 1.38, "N18–C19": 1.5, "C19–C21": 1.52, "C19–C25": 1.54, "C29–C33": 1.5, "Ni1–N34": 2.05, "C33–N34": 1.3, "N34–C35": 1.47, "C35–C37": 1.53, "C35–C41": 1.53, "Ni1–N45": 1.99, "C33–N45": 1.41, "N45–C46": 1.49, "C46–C48": 1.53, "C46–C52": 1.53}, "bader_charge_e": -0.5, "bader_charges_e": {"Ni1": 0.29, "C2": 0.02, "C6": 0.96, "N7": -1.08, "C8": 0.32, "C10": 0.02, "C14": 0.03, "N18": -1.02, "C19": 0.33, "C21": 0.01, "C25": 0.01, "C29": 0.01, "C33": 0.97, "N34": -1.14, "C35": 0.35, "C37": 0.01, "C41": 0.02, "N45": -1.0, "C46": 0.33, "C48": 0.02, "C52": 0.01}, "work_function_eV": {"clean": 4.96, "with_it": 3.6}, "d_band_centre_of_the_bonded_atoms_when_clean_eV": -1.56, "largest_move_of_a_slab_atom_Å": 0.62, "wavenumbers_cm-1": "12i 30 36 46 49 63 73 74 79 91 97 103 113 126 131 143 149 158 164 167 173 189 191 210 222 226 230 239 246 260 261 270 279 288 293 316 326 336 349 354 372 392 403 425 426 433 479 484 504 521 569 576 593 660 684 765 766 788 808 855 856 880 893 897 900 900 903 920 922 926 935 953 980 995 1001 1008 1017 1074 1092 1095 1101 1106 1107 1112 1123 1137 1142 1151 1155 1224 1248 1268 1278 1296 1304 1313 1316 1331 1334 1336 1338 1339 1341 1345 1347 1352 1358 1362 1363 1405 1407 1412 1416 1419 1421 1422 1425 1430 1431 1433 1434 1435 1443 1445 1446 1449 1451 1453 1462 1477 1587 2869 2895 2912 2916 2922 2928 2929 2930 2931 2946 2948 2949 2959 2960 2987 2991 2993 2997 2997 2999 2999 3001 3002 3006 3006 3008 3010 3012 3016 3019 3022 3038 3058 3063", "structure_Å": "Ni1 0.00 0.00 1.28; C2 -2.95 4.36 2.94; H3 -2.83 5.40 2.61; H4 -3.99 4.09 2.72; H5 -2.80 4.31 4.03; C6 -2.01 3.48 2.13; N7 -0.82 3.88 1.71; C8 -0.03 4.97 2.35; H9 0.04 5.80 1.61; C10 1.38 4.40 2.57; H11 2.10 5.21 2.78; H12 1.75 3.84 1.69; H13 1.37 3.70 3.43; C14 -0.46 5.59 3.68; H15 -0.65 4.83 4.45; H16 0.38 6.20 4.04; H17 -1.33 6.26 3.61; N18 -2.52 2.26 1.72; C19 -3.25 1.55 2.82; H20 -4.02 2.23 3.23; C21 -3.98 0.30 2.37; H22 -4.47 -0.17 3.24; H23 -4.75 0.52 1.63; H24 -3.28 -0.44 1.94; C25 -2.26 1.22 3.95; H26 -1.79 2.13 4.36; H27 -1.45 0.58 3.55; H28 -2.76 0.69 4.77; C29 1.85 -2.74 3.43; H30 1.23 -3.63 3.61; H31 2.24 -2.40 4.40; H32 2.70 -3.02 2.80; C33 1.07 -1.65 2.76; N34 -0.21 -1.47 2.69; C35 -1.24 -2.30 3.34; H36 -2.18 -1.76 3.13; C37 -1.38 -3.69 2.72; H38 -1.46 -3.61 1.62; H39 -2.30 -4.17 3.08; H40 -0.53 -4.35 2.95; C41 -1.08 -2.34 4.86; H42 -0.22 -2.95 5.17; H43 -0.94 -1.32 5.27; H44 -1.98 -2.77 5.32; N45 1.74 -0.66 1.99; C46 2.71 0.23 2.69; H47 2.90 1.03 1.96; C48 2.08 0.85 3.94; H49 1.13 1.34 3.68; H50 2.75 1.60 4.37; H51 1.87 0.09 4.71; C52 4.06 -0.43 3.01; H53 4.78 0.35 3.27; H54 4.00 -1.13 3.85; H55 4.45 -0.97 2.13; Ni(s) -0.34 -0.54 -1.25; Si(s) 0.76 1.34 -0.45; Ni(s) -1.68 1.34 0.21; Ni(s) 1.87 -0.86 0.08; Ni(s) -0.18 3.44 -0.10"}}, "notes": ["Ni(iPr-amd)2* is taken as it lands from the gas, with no full bond from its Ni to the slab. A form with one may be much lower, and may be the one in which it lands on another face.", "In RPBE the reactant lies above the free molecule at this structure, so that method's rates here mean little."], "run_times": ["a search for a fragment's poses with the learned potential PET-MAD (163 atoms): 4,094 s on 16 vCPUs (Intel Xeon).", "a search for a step's saddles with the learned potential PET-MAD (163 atoms): 6,993 s on 16 vCPUs (AMD EPYC).", "rev-vdW-DF2 search for a saddle and its ends in our DFT code, with the learned potential PET-MAD choosing the steps (163 atoms): 8,159 s on 16 vCPUs (AMD EPYC).", "rev-vdW-DF2 relaxation of a slab in our DFT code (108 atoms): 70 s on 16 vCPUs (AMD EPYC).", "rev-vdW-DF2 single point on a slab in our DFT code, with a search for lower electronic states, 3 runs (108 to 163 atoms): 65 to 739 s each on 16 vCPUs (AMD EPYC).", "r²SCAN+rVV10 single point on a slab in our DFT code, with a search for lower electronic states, 2 runs (108 to 163 atoms): 272 to 857 s each on 16 vCPUs (AMD EPYC, Intel Xeon).", "optB88-vdW single point on a slab in our DFT code, with a search for lower electronic states, 2 runs (108 to 163 atoms): 59 to 76 s each on 16 vCPUs (AMD EPYC).", "RPBE single point on a slab in our DFT code, with a search for lower electronic states, 2 runs (108 to 163 atoms): 70 to 118 s each on 16 vCPUs (AMD EPYC).", "searches for saddles and their ends with a learned potential, and not DFT (163 atoms): 34 s on one shared H100.", "rev-vdW-DF2 force constants of an adsorbate by finite differences in our DFT code, 10 runs (163 atoms): 1,008 to 2,426 s each on 16 vCPUs (AMD EPYC, Intel Xeon)."]}